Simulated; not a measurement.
{"formula": "BaAg2IrF8", "space_group": "P2/m", "property": "relaxed structure and formation energy", "method": {"name": "r²SCAN", "program": "Our DFT code, and our DFT code for spin–orbit coupling, in r²SCAN's locally collinear form", "known_error": "On oxides and halides in our tests, it missed measured formation enthalpies by 0.07 eV per atom and volumes by 1% on average. Its competing phases and elements may have used any of our builds. Put on one zero, their energies agreed within 0.13 meV per atom in nine of ten, but about one magnetic run in fifty ended in another state."}, "notes": ["A learned potential took the relaxation's first steps, and DFT finished it. No distortion of lower symmetry was looked for, except any that an order of spins or orbitals brings, so the crystal may be unstable against one.", "The values with spin–orbit coupling rest on a further run, with no atom moved and the spins started along c. All the others leave it out. In our tests on six compounds, our DFT code and VASP differed by 0.01 eV per atom on average in the coupling's effect on the formation energy.", "The hull is built from a list of measured and predicted phases of these elements, in the same method. Most of those were relaxed by a learned potential and then loosely by DFT, which in a few left the potential's cell as it was.", "In our tests the cohesive energies of 22 transition metals missed by 0.4 eV per atom on average, and a compound carries its elements' errors in proportion.", "A label such as F1 counts that element's sites, in the structure's order.", "The formation energy is relative to fcc Ag, bcc Ba, fcc Ir and F₂ molecules.", "Our list of phases has no other structure of this formula, so none was compared.", "Its gap is called direct or indirect in the zone of the magnetic cell, which is twice as large as the crystal's primitive cell and folds its bands.", "Its two gaps alone don't show whether spin–orbit coupling has inverted the bands.", "The magnetic orders were compared without spin–orbit coupling, which is strong on Ir, and can change which is lowest.", "r²SCAN can choose the wrong magnetic order, or give one to a crystal that really has none."], "caution": "Some of these results are doubtful; see the notes after them.", "structure": {"cell": {"a": 4.441, "b": 7.729, "c": 5.526, "beta": 97.59}, "sites": [["Ag", "2i", 0, 0.2521, 0], ["Ba", "1g", 0.5, 0, 0.5], ["Ir", "1h", 0.5, 0.5, 0.5], ["F", "2m", 0.0359, 0, 0.7587], ["F", "2n", 0.1223, 0.5, 0.2837], ["F", "4o", 0.4007, 0.3102, 0.7136]], "relaxed_in": "r²SCAN", "before_relaxation": {"source": "a calculated one from the Alexandria database", "space_group": "P2/m", "cell": {"a": 4.554, "b": 7.776, "c": 5.655, "beta": 95.98}, "sites": [["Ag", "2i", 0, 0.2534, 0], ["Ba", "1g", 0.5, 0, 0.5], ["Ir", "1h", 0.5, 0.5, 0.5], ["F", "2m", 0.0179, 0, 0.7561], ["F", "2n", 0.1352, 0.5, 0.2817], ["F", "4o", 0.392, 0.3088, 0.7093]]}}, "values": {"formation_energy_eV_per_atom": -2.137, "energy_above_hull_meV_per_atom": 67, "cohesive_energy_eV_per_atom": 3.96, "band_gap_eV": 0.22, "gap_is_direct": true, "least_direct_gap_eV": 0.22, "density_g_per_cm3": 6.16, "volume_Å3_per_atom": 15.66, "magnetic_order": "antiferromagnetic", "kind_of_order_is_decided_in_this_method": true, "net_moment_μB_per_formula_unit": 0.0, "formation_energy_with_spin_orbit_eV_per_atom": -2.163, "band_gap_with_spin_orbit_eV": 0.46, "dimensions_of_bonding": 3, "is_polar": false, "nearest_neighbours_Å": {"Ir–F": 1.93, "Ag–F": 2.38, "Ba–F": 2.61}, "neighbours": {"Ag": "6 F (2 at 2.38, 2 at 2.49 and 2 at 2.57 Å) [2 more F at 2.95 Å]", "Ba": "8 F (2 at 2.61, 2 at 2.66 and 4 at 2.73 Å)", "Ir": "6 F (2 at 1.93 and 4 at 1.97 Å) [IrF₆ octahedron, angles 83 to 97°]", "F1": "2 Ag at 2.38 Å and 2 Ba at 2.61 and 2.66 Å", "F2": "1 Ir at 1.93 Å and 2 Ag at 2.49 Å", "F3": "1 Ir at 1.97 Å, 1 Ag at 2.57 Å and 1 Ba at 2.73 Å"}, "shortest_distances_of_other_pairs_Å": {"Ag–Ir": 3.82, "Ag–Ag": 3.83, "Ag–Ba": 3.84, "Ba–Ir": 3.86}, "lowest_mixture_of_other_formulas": [{"formula": "BaIrF6", "space_group": "R-3", "share_of_atoms": 0.667, "formation_energy_eV_per_atom": -2.726, "structure_is_from": "the Materials Project"}, {"formula": "AgF", "space_group": "P6_3/mmc", "share_of_atoms": 0.333, "formation_energy_eV_per_atom": -1.159, "structure_is_from": "our own calculations"}], "energy_above_that_mixture_meV_per_atom": 67}, "notes_on_the_results": {"notes": ["Through its 6 F, Ag shares edges with 2 Ag and 2 Ba, and corners with 2 Ba and 4 Ir. Through its 8 F, Ba shares edges with 4 Ag, 2 Ba and 2 Ir, and corners with 4 Ag. Through its 6 F, Ir shares edges with 2 Ba, and corners with 8 Ag.", "The AgF in the mixture lies 20 meV per atom below a measured form, which is in space group Fm-3m (COD 9008598).", "Without a U, the gap in r²SCAN of a compound with moments on an open d shell can be several times too narrow.", "Spin–orbit coupling takes its largest spin moment from 0.49 to 0.04 μB.", "The two runs' gaps are 0.46 eV with the coupling and 0.23 eV without it. The gap with the coupling is given as it stands, so its difference from the ground state's own gap includes the change of PAW data.", "With spin–orbit coupling, Ir's spin density can point many ways within each atom, and r²SCAN has no unique form for that. The run with it takes the locally collinear form, which follows the spin's direction at each point. The gap and Ir's spin can depend strongly on that choice, and on the code. The projected form, which is our DFT code's default and takes only the spin along one axis, tends to give narrower gaps, and the multicollinear form wider ones. None is known to be the most accurate. We haven't tested this form's energies or densities of states against another code."]}, "run_times": {"relaxation_and_ground_state": ["The learned potential PET-MAD, first guess at the structure, which DFT may not use (12 atoms): 11 s on 4 vCPUs (Intel Xeon).", "Our DFT code, r²SCAN single point, 11 runs (12 atoms): from 13 s (108 k-points, light settings) to 42 s (108 k-points, spin-polarised, light settings) on 4 vCPUs (AMD EPYC), summing to 5.4 min.", "Our DFT code, r²SCAN single point, 10 runs (spin-polarised): from 15 s (24 atoms, 54 k-points, light settings) to 51 s (24 atoms, 240 k-points) on 16 vCPUs (AMD EPYC), summing to 4.0 min.", "Our DFT code, r²SCAN relaxation (12 atoms, 216 k-points, spin-polarised, 6 steps): 40 s on 16 vCPUs (AMD EPYC).", "Our DFT code, r²SCAN single point with band energies, 3 runs (24 atoms, 240 k-points, spin-polarised): from 70 s (bands at 10 k-points) to 1.8 min (bands at 119 k-points) on 16 vCPUs (AMD EPYC), summing to 4.2 min.", "Our DFT code, r²SCAN single point with band energies (24 atoms, 36 k-points, bands at 13 k-points, spin-polarised): 24 s on 16 vCPUs (Intel Xeon).", "Our DFT code, r²SCAN+SOC single point with band energies (24 atoms, 36 k-points, bands at 13 k-points, with a search for the band edges over many further k-points): 4.8 min on 16 vCPUs (Intel Xeon).", "Together these used 4.1 vCPU-hours."]}}